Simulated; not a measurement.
{"step": "Ru(PhEt)(chd)* → Ru(chd)* + PhEt*", "covered_by": "O*, 12 in the cell, or 7.5 a nm²", "abbreviations": {"PhEt": "ethylbenzene, C8H10", "chd": "1,3-cyclohexadiene, C6H8"}, "face": "Ru(0001)", "about": "Part of a network of reactions for the thermal atomic layer deposition of Ru on itself. The slab was cut from the crystal at rev-vdW-DF2's lattice (a = 2.711, c = 4.276 Å), and is 6.4 Å thick, with its lowest 50% of atoms held. In rev-vdW-DF2's tests of this slab with Cl, CO and an adatom, a finer k-mesh than the energies' moved an energy of adsorption by up to 0.01 eV (0.5%), a wider cell (where the site was the same) by 0.01 eV (0.6%), and more held layers by 0.07 eV (3.3%), where the percentages are of those energies' mean size.", "method": "Plane-wave PAW DFT in our DFT code. rev-vdW-DF2 made the structures and vibrations, from starts that learned potentials proposed, and r²SCAN+rVV10, optB88-vdW and RPBE are single points on those structures. optB88-vdW is close kin to rev-vdW-DF2, so their agreement shows little. RPBE has no dispersion, so it binds large fragments too weakly, to the slab and to each other. A star marks what is adsorbed. Energies are electronic, with no zero-point energy unless they say so. PET-MAD ran with D3 dispersion. The slab is Ru100, with its lowest 50 atoms held, in a cell of 1.59 nm² by 27.5 Å, with a dipole correction. Its k-mesh is 2×2 shifted for structures and 3×3 shifted for energies, which are extrapolated from a Gaussian smearing of 0.2 eV. Each energy had a search for lower electronic states. rev-vdW-DF2's also tested for a magnet, and the other methods have spin only where it found one. In a bond or a structure the slab's atoms are marked (s) and the layer's (l), and z is from the slab's highest atom under the layer alone. Atoms count as bonded within 1.22 times the sum of their covalent radii plus 0.1 Å, and hollows of different stacking aren't told apart. Wavenumbers are with the slab held still, so by the reduced mass the stretch of a bond to one of its atoms is too low, by up to about half where that atom is much the lighter. The layer is held still too, so the stretch of a heavy atom's bond to one of its light atoms can be several times too low. The layer's copies are spectators, and whatever the equation names is added to them. Every structure has that same count, which stay whole on the slab but are arranged anew, and its energy is taken against the layer alone, as its own search arranged it, which needn't be the lowest way. What is added can squeeze the spectators into the rest of a small cell, which can cost more than on a wide face at this coverage. Only a metal atom that is added, bare or in a complex, may bond to spectators, and not if one of its ligands is their like. Any other bond to one counts as another species, and so as another step. Whether such a layer would form, or last at a process's temperature, isn't tested here. Each reactant and product is at its lowest found, in a cell of its own with the whole layer. But Ru(PhEt)(chd)* was sought by landing the free molecule, so a lower form may lie behind a barrier. A path may pass through such a form, and the values still count from the given one.", "the_layer_alone_in_rev-vdW-DF2": {"copies_by_their_bonds": {"O to 3 Ru": 12}}, "search": "The learned potential PET-MAD began 32 scans, tried tops in 96 further arrangements of the spectators, and refined the lowest. DFT tried 4 of its lowest paths, and a lower one may exist. Moves between sites, of the spectators too, are taken to be faster than the step.", "known_errors": ["Against 15 barriers of small molecules on Ru, Rh, Ir and NiAl, derived from measurements (three are those of functionals that match molecular beams, one of them RPBE), the mean absolute error was 0.41 eV (46% of the mean size) in rev-vdW-DF2, 0.50 (55%) in r²SCAN+rVV10, 0.35 (39%) in optB88-vdW and 0.16 (18%) in RPBE. On average rev-vdW-DF2 put the 7 from the gas 0.56 eV (77%) too low, the 5 splittings on the surface 0.29 eV (31%) too low and the 3 recombinations 0.28 eV (22%) too high. In rev-vdW-DF2, 29 differences between them of over 0.2 eV (0.87 on average) were 58% off, and 86% had the right sign. So rev-vdW-DF2 missed our pass mark (0.2 eV and 25%, with differences under 50% off and 85% right in sign). RPBE met it. Trends between faces are barely tested. No measured case had a halogen, a precursor or a large ligand, or was on Mo or a silicide.", "In all 26 whole reactions that were checked against tabulated enthalpies (of metal halides, carbonyls and RuO₄), all four methods put the way from the gaseous precursor to the film too far uphill, by a mean 1.6 to 1.9 eV a molecule (47% to 57% of the mean size). Their spread doesn't show this error, and how it's shared among the steps is unknown.", "That check is of clean faces. Among spectators only two values were checked, water's binding among O on Ru and CO's barrier to burning among O on Rh (with 0.44 of a layer, against the measured 0.5), and the mean absolute error was 0.18 eV (20% of the mean size) in rev-vdW-DF2, 0.33 (37%) in r²SCAN+rVV10, 0.18 (21%) in optB88-vdW and 0.27 (30%) in RPBE. These are too few for a pass.", "A lower arrangement may exist. A fragment that is no step's reactant has seldom had such a start.", "Of 161 random states and tops on covered faces, a search twice as long from another seed found one lower by over 0.1 eV for 29 (18%), by 1.12 eV at most, and only a higher one for 25. It found one for 1 of the 2 that had none.", "In 14 random cases with no spin in the narrower cells, VASP's r²SCAN+rVV10 gave the saddles' heights over their two ends within 0.008 eV of this program's on average (1.0% of their mean size), and 0.04 eV at worst."], "outcome": "The top is a saddle that was converged on DFT's forces, with a negative curvature along its mode. DFT relaxations from its two sides gave the structures before and after it. Those could stop at 0.05 eV/Å, so either may be a shelf and no true minimum.", "top_above_the_reactants_eV": {"covered": {"rev-vdW-DF2": 1.65, "r²SCAN+rVV10": 1.8, "optB88-vdW": 1.22, "RPBE": 0.39, "range": "1.41 eV, 111% of their mean size (0.58 eV without RPBE)"}}, "top_above_the_free_molecule_eV": {"covered": {"rev-vdW-DF2": 0.12, "r²SCAN+rVV10": -0.13, "optB88-vdW": -0.28, "RPBE": 1.34, "range": "1.62 eV, 347% of their mean size (0.40 eV without RPBE)", "signs": "differ"}}, "rates": {"about": "By transition-state theory, at kT/h over the highest in free energy of the top and the two sides, with no tunnelling, diffusion or count of equivalent paths. Where two fragments meet, a constant is per site, and is to be multiplied by both coverages. The adsorbate's atoms vibrate harmonically on a rigid slab, with imaginary modes and those under 50 cm⁻¹ raised to that, which understates the entropy of what is loosely bound. They leave out the layer's own vibrations and the entropy of its arrangements. The products apart have no energy here, so no rise to them is counted.", "°C": [200, 300, 400], "forward": {"rev-vdW-DF2_zero_point_change_to_the_top_eV": 0.04, "rev-vdW-DF2_prefactor_over_the_top_at_300_°C_per_s": "1.8e+14", "log10_rate_constant_per_s": {"rev-vdW-DF2": [-3.8, -0.6, 1.6], "r²SCAN+rVV10": [-5.4, -1.9, 0.5], "optB88-vdW": [0.8, 3.2, 4.8], "RPBE": [9.5, 10.4, 11.0], "range": [14.9, 12.3, 10.5], "range_without_RPBE": [6.2, 5.1, 4.3]}}, "from_the_gas": {"about": "Of an ideal gas that is trapped at every collision, and then either leaves or takes this step, on 15 sites a nm². It assumes a free way to where the path begins, which may be a ready hole in the layer, so the real chance may be orders of magnitude lower.", "collisions_per_site_and_s_at_10_Pa": [4800.0, 4300.0, 4000.0], "log10_chance_per_collision_if_the_way_in_is_free": {"rev-vdW-DF2": [-6.2, -5.8, -5.5], "r²SCAN+rVV10": [-3.5, -3.5, -3.5], "optB88-vdW": [-1.9, -2.3, -2.5], "RPBE": [-19.2, -16.5, -14.6], "range": [17.3, 14.2, 12.1], "range_without_RPBE": [4.3, 3.5, 3.0]}}}, "in_rev-vdW-DF2": {"apart": {"Ru(PhEt)(chd)*": "C to 1 Ru (×3)"}, "along_the_path": {"before": {"eV_against_the_top_on_the_structures_mesh": -1.35, "parting_Ru1–C16_Å": 2.24, "bonded": "no bond to the slab"}, "top": {"eV_against_the_top_on_the_structures_mesh": 0.0, "parting_Ru1–C16_Å": 2.17, "bonded": "no bond to the slab"}, "after": {"eV_against_the_top_on_the_structures_mesh": -1.89, "parting_Ru1–C16_Å": 5.34, "bonded": "Ru to 3 Ru; Ru to a spectator's O"}}, "at_the_top": {"bonds_to_the_slab_Å": "none, and the nearest contact is 2.66 Å", "own_bonds_Å": {"C2–C6": 1.54, "C6–C9": 1.5, "C9–C10": 1.4, "C10–C12": 1.41, "C12–C14": 1.39, "Ru1–C16": 2.17, "C14–C16": 1.42, "Ru1–C18": 2.33, "C9–C18": 1.42, "C16–C18": 1.43, "Ru1–C20": 2.13, "Ru1–C22": 2.11, "C20–C22": 1.42, "Ru1–C24": 2.11, "C22–C24": 1.45, "C24–C26": 1.52, "C26–C29": 1.54, "Ru1–C32": 2.1, "C20–C32": 1.44, "C29–C32": 1.51}, "bader_charge_e": 0.58, "bader_charges_e": {"Ru1": 0.6, "C2": 0.02, "C6": 0.06, "C9": 0.0, "C10": -0.03, "C12": -0.03, "C14": -0.06, "C16": -0.14, "C18": -0.1, "C20": -0.1, "C22": -0.09, "C24": -0.08, "C26": 0.05, "C29": 0.05, "C32": -0.09}, "work_function_eV": {"the_layer_alone": 6.06, "with_it": 4.34}, "moment_of_the_cell_μB": 0.64, "wavenumbers_cm-1": "114i 28 32 45 49 55 62 65 72 83 102 108 148 166 213 231 251 325 355 413 419 422 425 496 502 553 558 598 603 686 738 761 767 773 794 823 824 840 862 864 884 917 919 946 948 975 983 991 996 1006 1015 1039 1055 1072 1087 1116 1139 1152 1153 1183 1209 1226 1234 1289 1291 1304 1307 1329 1358 1368 1385 1406 1411 1419 1430 1435 1442 1447 1454 1527 1538 2888 2909 2922 2925 2945 2967 2970 3011 3022 3024 3026 3028 3029 3072 3072 3085 3091 3112", "to_the_nearest_spectators_Å": ["H17–O(l) 2.28", "H33–O(l) 2.53", "H4–O(l) 2.58"]}}, "notes": ["The clean face's top is no saddle.", "In RPBE the reactant lies above the free molecule at this structure, so barriers and rates from that state mean little there."], "doubts": ["The barrier to getting through the layer from the gas has no estimate here, and may be what limits this step."], "run_times": ["a search for a fragment's layers with the learned potential PET-MAD (137 atoms): 3,325 s on 16 vCPUs (AMD EPYC).", "anneals by molecular dynamics, and relaxations with a learned potential, and not DFT (112 atoms): 113 s on one shared H100.", "relaxations with a learned potential, and not DFT (112 atoms): 1 s on one shared H100.", "rev-vdW-DF2 relaxation of a slab in our DFT code, 4 runs (112 atoms): 83 to 99 s each on 16 vCPUs (AMD EPYC).", "rev-vdW-DF2 single point on a slab in our DFT code, with a search for lower electronic states, 3 runs (112 atoms): 66 to 700 s each on 16 vCPUs (AMD EPYC).", "a search for a fragment's poses with the learned potential PET-MAD (133 atoms): 677 s on 16 vCPUs (AMD EPYC).", "a search for a step's saddles with the learned potential PET-MAD, 2 runs (133 to 145 atoms): 4,969 to 5,777 s each on 16 vCPUs (AMD EPYC).", "a search for a fragment's poses among spectators with the learned potential PET-MAD (145 atoms): 494 s on 16 vCPUs (AMD EPYC).", "rev-vdW-DF2 search for a saddle and its ends in our DFT code, with the learned potential PET-MAD choosing the steps (145 atoms): 25,670 s on 16 vCPUs (Intel Xeon).", "r²SCAN+rVV10 single point on a slab in our DFT code, with a search for lower electronic states (112 atoms): 411 s on 16 vCPUs (AMD EPYC).", "optB88-vdW single point on a slab in our DFT code, with a search for lower electronic states (112 atoms): 93 s on 16 vCPUs (AMD EPYC).", "RPBE single point on a slab in our DFT code, with a search for lower electronic states (112 atoms): 111 s on 16 vCPUs (AMD EPYC).", "rev-vdW-DF2 single point on a slab in our DFT code, with a search for lower electronic states (145 atoms): 552 s on 32 vCPUs (AMD EPYC).", "r²SCAN+rVV10 single point on a slab in our DFT code, with a search for lower electronic states (145 atoms): 2,118 s on 32 vCPUs (Intel Xeon).", "optB88-vdW single point on a slab in our DFT code, with a search for lower electronic states (145 atoms): 538 s on 32 vCPUs (AMD EPYC).", "RPBE single point on a slab in our DFT code, with a search for lower electronic states (145 atoms): 371 s on 32 vCPUs (Intel Xeon).", "rev-vdW-DF2 force constants of an adsorbate by finite differences in our DFT code, 6 runs (145 atoms): 2,101 to 4,431 s each on 16 vCPUs (AMD EPYC, Intel Xeon)."]}